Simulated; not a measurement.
{"formula": "CaSnO3", "space_group": "Cmcm", "property": "Mössbauer parameters", "of": {"nucleus": "119Sn"}, "method": {"name": "r²SCAN", "program": "dft", "known_error": "In our tests its isomer shifts missed 27 measured ones by 0.12 mm/s on average, and its splittings were typically a quarter off, and too large for tin(II)."}, "notes": ["The parameters are for atoms at rest. Velocities are for the γ ray of 23.87 keV. The splitting has the sign of eQVzz, for the excited level's tabulated quadrupole moment Q of −132 mb (Stone, IAEA, INDC(NDS)-0833, 2021).", "The isomer shift is against CaSnO₃ or SnO₂, from the density at the nucleus by a straight line that is fitted to the measured shifts of 27 sites. How well it ranks similar crystals hasn't been tested.", "Spin–orbit coupling is left out, which can move the gradients at and beside Sn. In our tests it moved some heavy elements' by next to nothing, and Bi's in Bi₂Se₃ by over half.", "The remaining notes are on the crystal's structure and ground state.", "The gap in r²SCAN is typically 20 to 30% too narrow, by our tests."], "structure": {"cell": {"a": 3.124, "b": 10.351, "c": 7.534}, "sites": [["Ca", "4c", 0, 0.2571, 0.25], ["Sn", "4a", 0, 0, 0], ["O", "4c", 0, 0.9218, 0.25], ["O", "8f", 0, 0.3699, 0.5558]], "relaxed_in": "r²SCAN", "starting_structure": "a calculated one from the Open Quantum Materials Database"}, "values": {"sites": {"Sn": {"isomer_shift_mm_per_s": 0.2, "quadrupole_splitting_mm_per_s": -0.48, "Vzz_1e21_V_per_m2": 5.72, "asymmetry": 0.34, "Vzz_axis": "at 85° to its shortest bond (to O)"}}}, "ground_state": {"method": "r²SCAN", "program": "dft", "energy_above_hull_meV_per_atom": 33, "magnetic_order": "none"}, "notes_on_the_results": {"notes": ["By Löwdin's projections, Sn's valence shell holds 0.82 s and 1.50 p electrons, of which the p orbital along the axis of Vzz holds 0.50 electrons, and the two across it 0.50 each on average. These counts move charge from anions to cations, so they compare only between sites with like neighbours, and to about 0.03 electron. In our tests an imbalance of under 0.2 electron followed the gradient poorly. In a few test crystals an s electron was worth about +3.6 mm/s of shift, and a p electron −0.4.", "The remaining notes are on the crystal's structure and ground state.", "The crystal lies 33 meV per atom above another structure of this formula, a measured one (COD 9015404) in space group Pnma."]}, "run_times": {"this_property": ["r²SCAN single point with electric field gradients (10 atoms, 324 k-points): 9 s on 4 vCPUs (AMD EPYC).", "r²SCAN single point (10 atoms, 324 k-points): 15 s on 4 vCPUs (AMD EPYC).", "Together these used 96 vCPU-seconds."]}}